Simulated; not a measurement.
{"formula": "Li2AgIrF8", "space_group": "Cmmm", "property": "electric field gradients and quadrupole couplings", "method": {"name": "r²SCAN", "program": "dft", "known_error": "These runs use the DFT code's usual PAW data, as the ground state did."}, "notes": ["The gradients are for atoms at rest. Vzz is the tensor's principal value of largest size. A coupling is the size of eQVzz/h, for the isotope's tabulated quadrupole moment Q (Stone, IAEA, INDC(NDS)-0833, 2021). A site's number counts its element's sites in the structure's order.", "Spin–orbit coupling is left out, which can move the gradients at and beside Ir. In our tests it moved some heavy elements' by next to nothing, and Bi's in Bi₂Se₃ by over half.", "The gradients are those of the magnetic state, whose order, uneven filling of the orbitals or slight distortion can give a site a gradient or an asymmetry that the structure's symmetry forbids. Where it makes a site's atoms differ, the largest is given. An NQR line leaves out the hyperfine field of that order, which would split it.", "The gradient at Ir depends on how its open d shell is filled, which spin–orbit coupling, left out here, can change. In our tests on four salts of Fe with nearly degenerate d orbitals, the splittings were mostly 1.6 to 3 times too large.", "The remaining notes are on the crystal's structure and ground state.", "The magnetic orders were compared without spin–orbit coupling, which is strong on Ir, and can change which is lowest.", "r²SCAN can choose the wrong magnetic order, or give one to a crystal that really has none."], "caution": "The crystal's structure or ground state is in some doubt; see the notes after the results.", "structure": {"cell": {"a": 6.483, "b": 6.563, "c": 6.818}, "sites": [["Li", "4k", 0, 0, 0.2238], ["Ag", "2b", 0.5, 0, 0], ["Ir", "2c", 0.5, 0, 0.5], ["F", "4i", 0, 0.1885, 0], ["F", "4j", 0, 0.2084, 0.5], ["F", "8o", 0.2995, 0, 0.2878]], "relaxed_in": "r²SCAN", "starting_structure": "a calculated one from the Alexandria database"}, "values": {"sites": {"Li": {"Vzz_1e21_V_per_m2": -0.053, "asymmetry": 0.02, "isotope": "7Li", "quadrupole_coupling_size_MHz": 0.051, "highest_NQR_line_MHz": 0.026}, "Ag": {"Vzz_1e21_V_per_m2": 9.24, "asymmetry": 0.26}, "Ir": {"Vzz_1e21_V_per_m2": -36.1, "asymmetry": 0.8, "Vzz_axis": "along c", "isotope": "191Ir", "quadrupole_coupling_size_MHz": 711, "highest_NQR_line_MHz": 392}, "F1": {"Vzz_1e21_V_per_m2": 11.4, "asymmetry": 0.27}, "F2": {"Vzz_1e21_V_per_m2": 16.0, "asymmetry": 0.36}, "F3": {"Vzz_1e21_V_per_m2": 16.2, "asymmetry": 0.31}}}, "ground_state": {"method": "r²SCAN", "program": "dft", "energy_above_hull_meV_per_atom": 26, "magnetic_order": "antiferromagnetic"}, "notes_on_the_results": {"notes": ["By Löwdin's projections in the DFT code, Ir's d orbitals hold 6.66 electrons, and dxy + dx²−y² − (dxz + dyz)/2 − dz² is −0.42, with z along the axis of Vzz. These counts move charge from anions to cations, so they compare only between sites with like neighbours, and to about 0.03 electron. A positive imbalance makes Vzz more positive, but uneven p orbitals, which aren't counted, often outweigh it.", "The gradient at Ir is less sure than the known error says.", "The remaining notes are on the crystal's structure and ground state.", "Without a U, the gap in r²SCAN of a compound with moments on an open d shell can be several times too narrow.", "We don't give the band gap with spin–orbit coupling, which is in doubt."]}, "run_times": {"this_property": ["r²SCAN single point with electric field gradients (24 atoms, 320 k-points, spin-polarised): 35 s on 16 vCPUs (Intel Xeon).", "r²SCAN single point (24 atoms, 320 k-points, spin-polarised): 31 s on 16 vCPUs (AMD EPYC).", "Together these used 18 vCPU-minutes."]}}